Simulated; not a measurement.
{"formula": "V2FePd", "space_group": "P4/mmm", "property": "plasma frequency and Fermi velocity", "method": {"name": "r²SCAN", "program": "The DFT code and BoltzTraP2 26.3.1", "known_error": "In our tests on 28 metals, its plasma frequencies missed the measured ones by 13% in the median and were mostly too high, most of all in the magnets Fe and FeSn, at 1.7 and 2.6 times the measured."}, "notes": ["BoltzTraP2 interpolated the bands from 1183 irreducible k-points. The sums over the Fermi surface are at 300 K, without spin–orbit coupling. The plasma frequency is Drude's, unscreened. All electrons are taken to have one mean free path λ, which isn't calculated. Correlations that make electrons heavier are left out.", "These are the figures of the magnetic order that is given, and can change much with that order.", "The remaining notes are on the crystal's structure and ground state.", "r²SCAN puts the magnetic metals Cr, Fe and Co too low in energy beside many of their compounds, so one that has been made can seem unstable, most of all where that element is among its competing phases.", "r²SCAN can give a metal moments that are too large, or that the real one lacks, and can choose the wrong order."], "caution": "The crystal's structure or ground state is in some doubt; see the notes after the results.", "values": {"plasma_frequency_eV": 4.43, "rms_fermi_velocity_1e5_m_per_s": 3.63, "resistivity_times_mean_free_path_1e-16_ohm_m2": 9.5, "lowest_plasma_frequency_eV": 2.42, "highest_plasma_frequency_eV": 5.14, "resistivity_times_mean_free_path_along_best_axis_1e-16_ohm_m2": 6.95, "resistivity_times_mean_free_path_along_worst_axis_1e-16_ohm_m2": 35.5}, "structure": {"cell": {"a": 2.709, "c": 7.026}, "sites": [["V", "2g", 0, 0, 0.2221], ["Fe", "1c", 0.5, 0.5, 0], ["Pd", "1d", 0.5, 0.5, 0.5]], "relaxed_in": "r²SCAN", "starting_structure": "a calculated one from the Alexandria database"}, "ground_state": {"method": "r²SCAN", "program": "dft", "energy_above_hull_meV_per_atom": 135, "magnetic_order": "antiferromagnetic", "kind_of_order_is_decided_in_this_method": false}, "notes_on_the_results": {"notes": ["The plasma frequency is 5.14 eV in the ab plane and 2.42 along c, with a root mean square of 4.43. On their own k-mesh, these sums have 0.73 states per eV and atom at the Fermi level.", "The resistivity times λ is 6.95 × 10⁻¹⁶ Ω m² in the ab plane and 35.5 along c, with a harmonic mean of 9.50.", "The remaining notes are on the crystal's structure and ground state.", "The magnetic order is undecided, since the lowest states are too close to rank with confidence."]}, "run_times": {"this_property": ["r²SCAN single point with band energies, 8 runs (8 atoms, 2,304 k-points, spin-polarised): from 23 s (bands at 87 k-points) to 32 s (bands at 320 k-points) on 16 vCPUs (AMD EPYC), summing to 3.7 min.", "BoltzTraP2, band interpolation and Boltzmann transport, 4 runs (8 atoms): from 7 s (14 bands, 87 irreducible k-points) to 20 s (16 bands, 1,183 irreducible k-points) on 4 vCPUs (AMD EPYC), summing to 46 s.", "Together these used 62 vCPU-minutes."]}}